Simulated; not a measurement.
{"formula": "La2Pt3AuSb4", "space_group": "P-4m2", "property": "Mössbauer parameters", "of": {"nucleus": "121Sb"}, "method": {"name": "r²SCAN", "program": "dft", "known_error": "In our tests its isomer shifts missed 16 measured ones by 0.5 mm/s on average, and its quadrupole couplings missed 83 measured ones of various elements, three of them Sb's, by 10% in the median."}, "notes": ["The parameters are for atoms at rest. Velocities are for the γ ray of 37.13 keV. The coupling is eQVzz, for the ground level's tabulated quadrupole moment Q of −543 mb (Stone, IAEA, INDC(NDS)-0833, 2021). A site's number counts its element's sites in the structure's order.", "The isomer shift is against InSb, from the density at the nucleus by a straight line that is fitted to the measured shifts of 16 sites. In our tests that line put InSb itself at +0.47 mm/s, and not at zero. How well it ranks similar crystals hasn't been tested.", "Spin–orbit coupling is left out, which can move the gradients at and beside Pt, Au and Sb. In our tests it moved some heavy elements' by next to nothing, and Bi's in Bi₂Se₃ by over half."], "structure": {"cell": {"a": 4.779, "c": 10.272}, "sites": [["La", "2g", 0, 0.5, 0.2415], ["Pt", "1a", 0, 0, 0], ["Pt", "2g", 0, 0.5, 0.6171], ["Au", "1b", 0.5, 0.5, 0], ["Sb", "1c", 0.5, 0.5, 0.5], ["Sb", "1d", 0, 0, 0.5], ["Sb", "2g", 0, 0.5, 0.8705]], "relaxed_in": "r²SCAN", "starting_structure": "a calculated one from the Alexandria database"}, "values": {"sites": {"Sb1": {"isomer_shift_mm_per_s": -0.02, "quadrupole_coupling_mm_per_s": 5.51, "Vzz_1e21_V_per_m2": -12.6, "asymmetry": 0, "Vzz_axis": "along c"}, "Sb2": {"isomer_shift_mm_per_s": -0.04, "quadrupole_coupling_mm_per_s": 5.89, "Vzz_1e21_V_per_m2": -13.4, "asymmetry": 0, "Vzz_axis": "along c"}, "Sb3": {"isomer_shift_mm_per_s": 1.48, "quadrupole_coupling_mm_per_s": -2.44, "Vzz_1e21_V_per_m2": 5.56, "asymmetry": 0.05, "Vzz_axis": "at right angles to c"}}, "mean_isomer_shift_mm_per_s": 0.73}, "ground_state": {"method": "r²SCAN", "program": "dft", "energy_above_hull_meV_per_atom": 67, "magnetic_order": "none"}, "notes_on_the_results": {"notes": ["By Löwdin's projections, Sb1's valence shell holds 1.66 s and 3.39 p electrons, of which the p orbital along the axis of Vzz holds 1.24 electrons, and the two across it 1.08 each on average; Sb2's valence shell holds 1.66 s and 3.40 p electrons, of which the p orbital along the axis of Vzz holds 1.25 electrons, and the two across it 1.07 each on average; Sb3's valence shell holds 1.61 s and 3.62 p electrons, of which the p orbital along the axis of Vzz holds 1.20 electrons, and the two across it 1.21 each on average. These counts move charge from anions to cations, so they compare only between sites with like neighbours, and to about 0.03 electron. In our tests an imbalance of under 0.2 electron followed the gradient poorly. In a few test crystals an s electron was worth about −19 mm/s of shift, and a p electron +1."]}, "run_times": {"this_property": ["r²SCAN single point with electric field gradients (10 atoms, 1,690 k-points): 41 s on 16 vCPUs (AMD EPYC).", "r²SCAN single point with electric field gradients (10 atoms, 784 k-points): 66 s on 4 vCPUs (AMD EPYC).", "r²SCAN single point (10 atoms, 384 k-points): 46 s on 4 vCPUs (AMD EPYC).", "Together these used 18 vCPU-minutes."]}}